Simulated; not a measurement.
{"formula": "Ta3NbSe2", "space_group": "P4mm", "property": "electric field gradients and quadrupole couplings", "method": {"name": "r²SCAN+rVV10", "program": "dft", "known_error": "In our tests on 74 crystals, 83 quadrupole couplings of various elements lay typically 10% from the measured ones, and within 25% four times in five, though small ones can be far off."}, "notes": ["The gradients are for atoms at rest. Vzz is the tensor's principal value of largest size. A coupling is the size of eQVzz/h, for the isotope's tabulated quadrupole moment Q (Stone, IAEA, INDC(NDS)-0833, 2021). A site's number counts its element's sites in the structure's order.", "Spin–orbit coupling is left out, which can move the gradients at and beside Ta. In our tests it moved some heavy elements' by next to nothing, and Bi's in Bi₂Se₃ by over half."], "structure": {"cell": {"a": 3.372, "c": 9.945}, "sites": [["Ta", "1a", 0, 0, 0], ["Ta", "1a", 0, 0, 0.3169], ["Ta", "1b", 0.5, 0.5, 0.1536], ["Nb", "1b", 0.5, 0.5, 0.8326], ["Se", "1a", 0, 0, 0.7157], ["Se", "1b", 0.5, 0.5, 0.4388]], "relaxed_in": "r²SCAN+rVV10", "starting_structure": "a calculated one, made by putting other elements into a structure from the Materials Project or the Crystallography Open Database and relaxing it with the learned potential PET-OMat"}, "values": {"sites": {"Ta1": {"Vzz_1e21_V_per_m2": 15.4, "asymmetry": 0.0, "isotope": "181Ta", "quadrupole_coupling_size_MHz": 1177, "highest_NQR_line_MHz": 252}, "Ta2": {"Vzz_1e21_V_per_m2": 1.94, "asymmetry": 0.0, "isotope": "181Ta", "quadrupole_coupling_size_MHz": 149, "highest_NQR_line_MHz": 31.8}, "Ta3": {"Vzz_1e21_V_per_m2": 18.2, "asymmetry": 0.0, "isotope": "181Ta", "quadrupole_coupling_size_MHz": 1396, "highest_NQR_line_MHz": 299}, "Nb": {"Vzz_1e21_V_per_m2": 1.04, "asymmetry": 0.0, "Vzz_axis": "along c", "isotope": "93Nb", "quadrupole_coupling_size_MHz": 8.02, "highest_NQR_line_MHz": 1.34}, "Se1": {"Vzz_1e21_V_per_m2": 5.46, "asymmetry": 0.0}, "Se2": {"Vzz_1e21_V_per_m2": 6.53, "asymmetry": 0.0}}}, "ground_state": {"method": "r²SCAN+rVV10", "program": "dft", "energy_above_hull_meV_per_atom": 7, "magnetic_order": "none"}, "notes_on_the_results": {"notes": ["By Löwdin's projections, Nb's d orbitals hold 4.34 electrons, and dxy + dx²−y² − (dxz + dyz)/2 − dz² is −0.14, with z along the axis of Vzz. These counts move charge from anions to cations, so they compare only between sites with like neighbours, and to about 0.03 electron. A positive imbalance makes Vzz more positive, but uneven p orbitals, which aren't counted, often outweigh it.", "At Ta1, Ta2, Ta3, Se1 and Se2, a coarser mesh of k-points may change the gradient by up to a quarter, or by 0.04 × 10²¹ V/m² where it is small."]}, "run_times": {"this_property": ["r²SCAN+rVV10 single point with electric field gradients (6 atoms, 3,468 k-points): 24 s on 16 vCPUs (AMD EPYC).", "r²SCAN+rVV10 single point with electric field gradients (6 atoms, 1,600 k-points): 38 s on 4 vCPUs (AMD EPYC).", "r²SCAN+rVV10 single point (6 atoms, 768 k-points): 28 s on 4 vCPUs (AMD EPYC).", "Together these used 11 vCPU-minutes."]}}